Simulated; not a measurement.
{"formula": "Pt2TlSn", "space_group": "Pmmn", "property": "Bader charges", "method": {"name": "r²SCAN, with Bader's analysis of the density", "program": "our DFT code", "known_error": "In our tests on over 100 crystals, our DFT code's and VASP's mean charges of an element differed by 0.01 e in the median, and by about 0.3 e at most, in perchlorates, where our DFT code's match a calculation with all the electrons."}, "notes": ["A Bader charge is not an oxidation state: in a salt it's usually smaller, and in an alloy it also counts how the atoms share the space.", "Our own script averages the atoms' charges, and gives any maximum of the density on a bond between two like atoms of a non-metal or metalloid to those atoms.", "Electrons between the atoms, as in an electride, count as an atom's unless the density has a maximum there.", "The values leave out spin–orbit coupling."], "structure": {"origin_choice": 2, "cell": {"a": 4.135, "b": 5.53, "c": 7.355}, "sites": [["Pt", "4e", 0.25, 0.0007, 0.2319], ["Tl", "2a", 0.25, 0.25, 0.5755], ["Sn", "2b", 0.25, 0.75, 0.9174]], "relaxed_in": "r²SCAN", "starting_structure": "a calculated one from the Alexandria database"}, "values": {"mean_charges_e": {"Pt": -0.74, "Tl": 0.46, "Sn": 1.02}, "mean_basin_volumes_Å3": {"Pt": 22.2, "Tl": 22.0, "Sn": 17.7}}, "ground_state": {"method": "r²SCAN", "program": "our DFT code", "energy_above_hull_meV_per_atom": 0, "magnetic_order": "none"}, "run_times": {"this_property": ["Our DFT code, r²SCAN single point with Bader charges (8 atoms, 540 k-points): 42 s on 4 vCPUs (Intel Xeon)."]}}